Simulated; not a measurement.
{"formula": "Sn2P", "space_group": "Cmcm", "property": "Mössbauer parameters", "of": {"nucleus": "119Sn"}, "method": {"name": "r²SCAN", "program": "dft", "known_error": "In our tests its isomer shifts missed 27 measured ones by 0.12 mm/s on average, and its splittings were typically a quarter off, and too large for tin(II)."}, "notes": ["The parameters are for atoms at rest. Velocities are for the γ ray of 23.87 keV. The splitting has the sign of eQVzz, for the excited level's tabulated quadrupole moment Q of −132 mb (Stone, IAEA, INDC(NDS)-0833, 2021). A site's number counts its element's sites in the structure's order.", "The isomer shift is against CaSnO₃ or SnO₂, from the density at the nucleus by a straight line that is fitted to the measured shifts of 27 sites. How well it ranks similar crystals hasn't been tested.", "Spin–orbit coupling is left out, which can move the gradients at and beside Sn. In our tests it moved some heavy elements' by next to nothing, and Bi's in Bi₂Se₃ by over half.", "The remaining notes are on the crystal's structure and ground state.", "r²SCAN puts grey tin, the reference for Sn, about 0.1 eV per atom too far below white tin, the metal (against the real difference in Mehl et al., arXiv:2010.07168). So a metal's formation energy can be about 0.1 eV too high for each Sn atom, as our fit to measured intermetallics also finds, with a wide scatter. That changes its energy above the hull only where elemental Sn is a competing phase."], "values": {"sites": {"Sn1": {"isomer_shift_mm_per_s": 2.5, "quadrupole_splitting_mm_per_s": 0.8, "Vzz_1e21_V_per_m2": -9.04, "asymmetry": 0.62, "Vzz_axis": "along c"}, "Sn2": {"isomer_shift_mm_per_s": 2.81, "quadrupole_splitting_mm_per_s": 0.75, "Vzz_1e21_V_per_m2": -8.65, "asymmetry": 0.52, "Vzz_axis": "along b"}}, "mean_isomer_shift_mm_per_s": 2.66}, "structure": {"cell": {"a": 3.857, "b": 12.878, "c": 5.853}, "sites": [["Sn", "4c", 0, 0.0247, 0.25], ["Sn", "4c", 0, 0.3239, 0.25], ["P", "4c", 0, 0.6745, 0.25]], "relaxed_in": "r²SCAN", "starting_structure": "a calculated one from the Alexandria database"}, "ground_state": {"method": "r²SCAN", "program": "dft", "energy_above_hull_meV_per_atom": 105, "magnetic_order": "none"}, "notes_on_the_results": {"notes": ["By Löwdin's projections, Sn1's valence shell holds 1.54 s and 2.33 p electrons, of which the p orbital along the axis of Vzz holds 0.85 electrons, and the two across it 0.74 each on average; Sn2's valence shell holds 1.65 s and 2.08 p electrons, of which the p orbital along the axis of Vzz holds 0.76 electrons, and the two across it 0.66 each on average. These counts move charge from anions to cations, so they compare only between sites with like neighbours, and to about 0.03 electron. In our tests an imbalance of under 0.2 electron followed the gradient poorly. In a few test crystals an s electron was worth about +3.6 mm/s of shift, and a p electron −0.4."]}, "run_times": {"this_property": ["r²SCAN single point with electric field gradients (6 atoms, 2,646 k-points): 11 s on 16 vCPUs (AMD EPYC).", "r²SCAN single point with electric field gradients (6 atoms, 1,296 k-points): 21 s on 4 vCPUs (AMD EPYC).", "r²SCAN single point (6 atoms, 648 k-points): 15 s on 4 vCPUs (AMD EPYC).", "Together these used 5.3 vCPU-minutes."]}}